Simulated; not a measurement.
{"formula": "Zr2FeZn", "space_group": "P4/mmm", "property": "orbital make-up of the electronic states", "method": {"name": "r²SCAN, with Löwdin's projections of the states", "program": "our DFT code", "known_error": "In our tests on 61 crystals, our DFT code and VASP agreed within 0.05 eV on a centre and 1 point on a share nine times in ten, but another choice of orbitals often changes a share by 10 to 60% of itself, and typically moves a centre by 0.1 eV, or by 0.3 for an early metal's d and 0.7 for a metal's p."}, "notes": ["Our DFT code projects the states on free atoms' orbitals, made orthogonal by Löwdin's method, and our own script averages over energy, so counts and shares are approximate.", "A shell's centre is the mean energy of the middle 80% of its filled states, over all its element's atoms, and its marks are the means around their 10% and 90% points. Its count includes its share of the bonds, so a formally empty shell has one too.", "In our tests against measurement (in arXiv:1505.05245 and arXiv:2007.11150), r²SCAN put the d states of Zn and Cd 1.6 to 3.2 eV too high.", "Energies are from the Fermi level, and states are counted down to −12 eV, or −17 for Zr 4d and Zn 3d. A shell may have gaps between its marks, so its centre is a mean and needn't be a level. Weight in a distant band can pull a mark far out, and the centre too.", "Densities of states are of both spins, and are converged to about 5%, except beside narrow peaks and in dips. Those at the Fermi level are averaged over about 0.1 eV, so beside a steep edge they take in its tail.", "The rest of the states lies in shells that aren't named, such as most elements' outer s, or in no orbital, as between the atoms. Most metals' empty p shells aren't projected on, so their neighbours' counts and shares take in part of that weight.", "The remaining notes are on the crystal's structure and ground state.", "r²SCAN puts the magnetic metals Cr, Fe and Co too low in energy beside many of their compounds, so one that has been made can seem unstable, most of all where that element is among its competing phases.", "r²SCAN can give a metal moments that are too large, or that the real one lacks, and can choose the wrong order."], "structure": {"cell": {"a": 3.285, "c": 6.523}, "sites": [["Zr", "2g", 0, 0, 0.2359], ["Fe", "1c", 0.5, 0.5, 0], ["Zn", "1d", 0.5, 0.5, 0.5]], "relaxed_in": "r²SCAN", "starting_structure": "a calculated one from the Alexandria database"}, "values": {"filled_shells": {"Zr 4d": {"electrons_per_atom": 3.3, "centre_eV": -1.91, "lower_mark_eV": -4.2, "upper_mark_eV": -0.4}, "Fe 3d": {"electrons_per_atom": 6.9, "centre_eV": -1.77, "lower_mark_eV": -3.0, "upper_mark_eV": -0.5}, "Zn 3d": {"electrons_per_atom": 9.9, "centre_eV": -7.22, "lower_mark_eV": -7.3, "upper_mark_eV": -7.1}}, "states_at_the_fermi_level_per_eV_per_atom": 0.72, "mean_states_per_eV_per_atom_in_ranges_from_the_fermi_level": {"−1.5 to 0 eV": 1.05, "−0.3 to 0 eV": 0.85, "0 to 0.3 eV": 0.51, "0 to 1.5 eV": 0.66}, "shares_at_the_fermi_level_percent": {"Zr 4d": 57, "Fe 3d": 23, "Zn 3d": 1, "the rest": 20}, "states_at_the_fermi_level_per_eV_per_atom_of_its_element": {"Zr 4d": 0.82, "Fe 3d": 0.65, "Zn 3d": 0.021}}, "ground_state": {"method": "r²SCAN", "program": "our DFT code", "energy_above_hull_meV_per_atom": 52, "magnetic_order": "ferrimagnetic"}, "notes_on_the_results": {"notes": ["Within 1.5 eV of the Fermi level the density of states, per eV and atom and averaged over about 0.1 eV, is highest (1.44) at −0.90 eV. It stays above half of that from −2.93 to +0.03 eV, which reaches beyond those 1.5 eV. Within 1.5 eV of the Fermi level it is lowest (0.36) at +0.30 eV."]}, "run_times": {"this_property": ["Our DFT code, r²SCAN single point with density of states (4 atoms, 726 k-points, 4,000-point k-mesh for the density of states, spin-polarised): 55 s on 4 vCPUs (AMD EPYC)."]}}